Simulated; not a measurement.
{"formula": "TaNbVW", "space_group": "Pmmm", "property": "electric field gradients and quadrupole couplings", "method": {"name": "r²SCAN", "program": "dft", "known_error": "In our tests on 74 crystals, none a known magnet or with a U, 83 quadrupole couplings lay typically 10% from the measured ones, but small ones can be far off, and in four salts with nearly degenerate d orbitals Fe's Mössbauer splittings were mostly 1.6 to 3 times too large."}, "notes": ["The gradients are for atoms at rest. Vzz is the tensor's principal value of largest size. A coupling is the size of eQVzz/h, for the isotope's tabulated quadrupole moment Q (Stone, IAEA, INDC(NDS)-0833, 2021).", "Spin–orbit coupling is left out, which can move the gradients at and beside Ta and W. In our tests it moved some heavy elements' by next to nothing, and Bi's in Bi₂Se₃ by over half.", "We haven't compared a gradient at W with measurement, so the known error doesn't cover it.", "The remaining notes are on the crystal's structure and ground state.", "r²SCAN can give a metal moments that are too large, or that the real one lacks, and can choose the wrong order."], "caution": "Some of these results are doubtful; see the notes after them.", "structure": {"cell": {"a": 3.213, "b": 4.534, "c": 4.543}, "sites": [["Ta", "1a", 0, 0, 0], ["Nb", "1g", 0, 0.5, 0.5], ["V", "1d", 0.5, 0, 0.5], ["W", "1f", 0.5, 0.5, 0]], "relaxed_in": "r²SCAN", "starting_structure": "a calculated one from the Alexandria database"}, "values": {"sites": {"Ta": {"Vzz_1e21_V_per_m2": 14.6, "asymmetry": 0.84, "isotope": "181Ta", "quadrupole_coupling_size_MHz": 1117, "highest_NQR_line_MHz": 221}, "Nb": {"Vzz_1e21_V_per_m2": -6.51, "asymmetry": 0.46, "Vzz_axis": "along c", "isotope": "93Nb", "quadrupole_coupling_size_MHz": 50.4, "highest_NQR_line_MHz": 8.25}, "V": {"Vzz_1e21_V_per_m2": -0.89, "asymmetry": 0.51, "isotope": "51V", "quadrupole_coupling_size_MHz": 1.13, "highest_NQR_line_MHz": 0.235}, "W": {"Vzz_1e21_V_per_m2": 5.87, "asymmetry": 0.17}}}, "ground_state": {"method": "r²SCAN", "program": "dft", "energy_above_hull_meV_per_atom": 79, "magnetic_order": "antiferromagnetic"}, "notes_on_the_results": {"notes": ["By Löwdin's projections, Nb's d orbitals hold 4.41 electrons, and dxy + dx²−y² − (dxz + dyz)/2 − dz² is −0.04, with z along the axis of Vzz. These counts move charge from anions to cations, so they compare only between sites with like neighbours, and to about 0.03 electron. A positive imbalance makes Vzz more positive, but uneven p orbitals, which aren't counted, often outweigh it.", "At Ta, V and W, a coarser mesh of k-points may change the gradient by up to a quarter, or by 0.04 × 10²¹ V/m² where it is small.", "The gradients are those of the magnetic state, whose order, uneven filling of the orbitals or slight distortion can give a site a gradient or an asymmetry that the structure's symmetry forbids. Where it makes a site's atoms differ, the largest is given. Vzz runs from −6.51 to −5.74 at Nb and from +11.6 to +14.6 at Ta. An NQR line leaves out the hyperfine field of that order, which would split it.", "Where the asymmetry is near 1, Vzz's sign and axis say little."]}, "run_times": {"this_property": ["r²SCAN single point with electric field gradients, 2 runs (16 atoms, spin-polarised): 58 s (336 k-points) and 2.1 min (686 k-points) on 16 vCPUs (Intel Xeon).", "r²SCAN single point (16 atoms, 864 k-points, spin-polarised): 4.0 min on 16 vCPUs (Intel Xeon).", "Together these used 1.9 vCPU-hours."]}}